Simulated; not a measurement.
{"series": "Cs through openings in monolayer 1T-PtS₂", "what_changes": "the opening", "about": "These values are gathered from the members' own records, and the series may have further members that aren't given here. A pair of members is compared in the methods that have both. The methods disagree on it if two put it in opposite orders, each by more than any stated margin, and it's otherwise too close to tell if one is within that margin. Signs are counted likewise. A percentage is null where the mean size is within the margin. Agreement between methods doesn't show that they're right.", "quantities": [{"quantity": "the barrier for one neutral atom to pass through, from where it lands on the upper face (0 where it falls into the opening; a low one can hide a deep trap, as it leaves out the energy to get away), in eV", "methods_and_checks": ["Plane-wave PAW DFT in our DFT code, on a neutral, free-standing sheet. r²SCAN+rVV10 (in TaS₂ and NbS₂, rev-vdW-DF2) relaxed the minima and paths, which the learned potential PET-MAD-S 1.6 proposed, and the other functionals are single points at its structures. The barriers are unchecked, as we found no measured one for a metal's passage through a known opening. Against related measurements, mostly on supported sheets or bulk crystals, r²SCAN+rVV10 missed two of our marks. Taking a top under the free atom's energy plus 0.3 eV as passable, it gave 4 of 5 reported outcomes (3 of them inferred with DFT's help), but not the only one that was blocked, Au at bilayer silica. For K on graphene it gave a binding 46% (0.46 eV) stronger, and a height just over 7% lower, than those on graphite, against marks of 25% and 7%. It met our marks on 6 bond lengths in graphene's holes (1.2% off on average; 4 are EXAFS fits of N-doped carbon powders) and on adatoms' sites and magnetism (5 of 6 right, but not Co's site). The search can miss a lower path or minimum. A second one, with other random starts and twice the effort, moved 5 of 58 random cases' barriers by over 0.1 eV: one down by 0.4 eV (53%), and four up by 8 to 14%. Another learned potential led DFT to a barrier over 0.1 eV lower in 2 of 27 (by 4 to 5%), and to such a deeper minimum in 1 of 28 (by 7% of its binding). Cells about twice as large moved 10 barriers by 0.05 eV on average (1.5% of their mean, but 45% of the smallest), and their binding energies by up to 7%, though the cases that depend most on the k-mesh weren't among them. In 4 cases VASP, on the same structures, differed by up to 0.02 eV in the barrier (at most 8%) and up to 0.13 eV in the binding energy (29% of that one)."], "members": [{"member": "no defect", "r²SCAN+rVV10": 8.48, "HSE06+rVV10": 8.42, "rev-vdW-DF2": 7.91, "RPBE": 7.96}, {"member": "one S vacancy in the upper face", "r²SCAN+rVV10": 6.65, "HSE06+rVV10": 6.69, "rev-vdW-DF2": 6.31, "RPBE": 6.09}, {"member": "two S vacancies, one in each face and as close as they can be", "r²SCAN+rVV10": 4.84, "HSE06+rVV10": 4.44, "rev-vdW-DF2": 4.87, "RPBE": 5.08}], "agreement": {"margin": 0.1, "all methods": {"on_each_member's_sign": {"agree": 3, "disagree": 0}, "on_each_pair's_order": {"agree": 3, "disagree": 0}}, "HSE06+rVV10 against r²SCAN+rVV10": {"on_each_member's_sign": {"agree": 3, "disagree": 0}, "on_each_pair's_order": {"agree": 3, "disagree": 0}, "mean_difference": -0.14, "mean_absolute_difference_as_percent_of_the_mean_size": 2.5, "mean_absolute_difference_in_changes_between_members_as_percent_of_their_mean_size": 12.1}, "rev-vdW-DF2 against r²SCAN+rVV10": {"on_each_member's_sign": {"agree": 3, "disagree": 0}, "on_each_pair's_order": {"agree": 3, "disagree": 0}, "mean_difference": -0.293, "mean_absolute_difference_as_percent_of_the_mean_size": 4.7, "mean_absolute_difference_in_changes_between_members_as_percent_of_their_mean_size": 16.5}, "RPBE against r²SCAN+rVV10": {"on_each_member's_sign": {"agree": 3, "disagree": 0}, "on_each_pair's_order": {"agree": 3, "disagree": 0}, "mean_difference": -0.28, "mean_absolute_difference_as_percent_of_the_mean_size": 6.6, "mean_absolute_difference_in_changes_between_members_as_percent_of_their_mean_size": 22.0}}}, {"quantity": "the atom's binding energy in the deepest minimum that was found at the opening with the sheet's atoms in their places, from the free atom (positive where it binds), in eV", "methods_and_checks": ["Plane-wave PAW DFT in our DFT code, on a neutral, free-standing sheet. r²SCAN+rVV10 (in TaS₂ and NbS₂, rev-vdW-DF2) relaxed the minima and paths, which the learned potential PET-MAD-S 1.6 proposed, and the other functionals are single points at its structures. The barriers are unchecked, as we found no measured one for a metal's passage through a known opening. Against related measurements, mostly on supported sheets or bulk crystals, r²SCAN+rVV10 missed two of our marks. Taking a top under the free atom's energy plus 0.3 eV as passable, it gave 4 of 5 reported outcomes (3 of them inferred with DFT's help), but not the only one that was blocked, Au at bilayer silica. For K on graphene it gave a binding 46% (0.46 eV) stronger, and a height just over 7% lower, than those on graphite, against marks of 25% and 7%. It met our marks on 6 bond lengths in graphene's holes (1.2% off on average; 4 are EXAFS fits of N-doped carbon powders) and on adatoms' sites and magnetism (5 of 6 right, but not Co's site). The search can miss a lower path or minimum. A second one, with other random starts and twice the effort, moved 5 of 58 random cases' barriers by over 0.1 eV: one down by 0.4 eV (53%), and four up by 8 to 14%. Another learned potential led DFT to a barrier over 0.1 eV lower in 2 of 27 (by 4 to 5%), and to such a deeper minimum in 1 of 28 (by 7% of its binding). Cells about twice as large moved 10 barriers by 0.05 eV on average (1.5% of their mean, but 45% of the smallest), and their binding energies by up to 7%, though the cases that depend most on the k-mesh weren't among them. In 4 cases VASP, on the same structures, differed by up to 0.02 eV in the barrier (at most 8%) and up to 0.13 eV in the binding energy (29% of that one)."], "members": [{"member": "no defect", "r²SCAN+rVV10": 2.44, "HSE06+rVV10": 2.31, "rev-vdW-DF2": 2.17, "RPBE": 1.77}, {"member": "one S vacancy in the upper face", "r²SCAN+rVV10": 3.46, "HSE06+rVV10": 3.49, "rev-vdW-DF2": 3.05, "RPBE": 2.55}, {"member": "two S vacancies, one in each face and as close as they can be", "r²SCAN+rVV10": 3.7, "HSE06+rVV10": 3.77, "rev-vdW-DF2": 3.28, "RPBE": 2.79}], "agreement": {"margin": 0.1, "all methods": {"on_each_member's_sign": {"agree": 3, "disagree": 0}, "on_each_pair's_order": {"agree": 3, "disagree": 0}}, "HSE06+rVV10 against r²SCAN+rVV10": {"on_each_member's_sign": {"agree": 3, "disagree": 0}, "on_each_pair's_order": {"agree": 3, "disagree": 0}, "mean_difference": -0.01, "mean_absolute_difference_as_percent_of_the_mean_size": 2.4, "mean_absolute_difference_in_changes_between_members_as_percent_of_their_mean_size": 15.9}, "rev-vdW-DF2 against r²SCAN+rVV10": {"on_each_member's_sign": {"agree": 3, "disagree": 0}, "on_each_pair's_order": {"agree": 3, "disagree": 0}, "mean_difference": -0.367, "mean_absolute_difference_as_percent_of_the_mean_size": 11.5, "mean_absolute_difference_in_changes_between_members_as_percent_of_their_mean_size": 11.9}, "RPBE against r²SCAN+rVV10": {"on_each_member's_sign": {"agree": 3, "disagree": 0}, "on_each_pair's_order": {"agree": 3, "disagree": 0}, "mean_difference": -0.83, "mean_absolute_difference_as_percent_of_the_mean_size": 25.9, "mean_absolute_difference_in_changes_between_members_as_percent_of_their_mean_size": 19.0}}}]}